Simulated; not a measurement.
{"film": "amorphous In–Ga–Zn oxide (In:Ga:Zn = 4:1:1)", "defect": "one added F", "series": "Added F atoms in amorphous In–Ga–Zn oxide (In:Ga:Zn = 4:1:1), from site to site", "method": "Plane-wave PAW DFT in our DFT code, at the one k-point (¼, ¼, ¼) and at the film's own fixed lattice. r²SCAN found the structures, with the middle of a smooth cutoff at 330 eV in the searches and then at 540 eV. HSE06, DD-PBE0 and HISS are single points at those structures, at 510 eV. DD-PBE0 has 1/ε∞ = 0.257 of exact exchange, by the film's calculated ε∞, and HISS is a double range-separated hybrid. An even number of electrons was relaxed without spin, and then tested for a lower magnetic state in r²SCAN, but not in the hybrids. \"HSE06, relaxed\" is no single point, but has each structure converged again in HSE06. At each charge DFT relaxed starting structures about the site. Where a first round of those gave a form of the wanted sort, with an even number of electrons, a learned potential proposed more. The lowest form of that sort was taken, which needn't be the lowest in the cell. Where hops were searched, it then settled, step by step, into any lower minimum that it reaches with its charge kept, either over less than 0.2 eV or, if that minimum is no hop away, by a way no higher than its lowest hop. The film wasn't annealed about it. Only the ion F⁻ was searched, between the film's atoms or in the place of an O that it pushes out. The first starts lay within about 3.5 Å of the chosen O, and were followed wherever they relaxed to. A formation energy has the Fermi level at the same method's conduction edge, counts F from ½F₂ at rest, and has Kumagai and Oba's correction for a charge's images. The edges are from a 2×2×2 mesh through Γ. Electrons that spread over more than a quarter of the atoms are the band's, and give no value. Atoms' charges and spins, lengths and harmonic wavenumbers are r²SCAN's, the last with all but the defect's own atoms held. A free energy adds the ideal gases, those atoms' modes and an O₂'s spin states, less the chosen O's three modes for each O of the film that those atoms include or replace, and no other change in the film's vibrations or edges. To see whether the glass itself had relaxed, each of r²SCAN's forms was undone and relaxed, which can miss a gain. A form one hop away wasn't, and may include one. It's the end of a hop that was recorded, and others may end lower. In, Ga and Zn count as bonded to O, F or N within 2.65, 2.35 and 2.5 Å, and to Cl within 0.35 more. Two anions are bonded within 2.1 Å, or 2.3 with Cl. A metal's count of O leaves out an added O₂. Its bond to O is broken or made if it passes that length by 0.15 Å on both sides. Coordinates are in Å from the middle of the defect's anions, or from the O that has most of a lone hole, as are a form's distances to the chosen site and to other forms. The film's change leaves out any atom that is added or taken out, with its bonds.", "film's_making": "The film is modelled by 7 cubic, periodic and stoichiometric cells of 174 atoms, with no surface and no hydrogen of their own. A learned potential cooled each from a melt, at 10 K/ps from 1,900 to 700 K, at no pressure. 1 more of this film's cells was dropped for beginning to crystallise. r²SCAN relaxed the cells to zero pressure, though a cube keeps a shear stress of about 1 GPa, and aged them: it put a vacancy (neutral, and +2) or a proton at each O, or a hydride beside each metal atom, relaxed, undid that and relaxed again, and kept any form that was over 0.04 eV lower with no O–O or metal–metal bond. A wider search can still find lower ones. A sputtered or ALD film isn't made so, and its structure may differ.", "known_errors": "At 30 sites of ten such defects in three compositions, r²SCAN's search was repeated with up to twice the starts and other random shakes. Of their 55 forms, 51 kept their energy within 0.05 eV. The other four differed by 0.3 to 0.5 eV (20 to 35% of r²SCAN's mean gap), two each way, so a search can miss a lower form. In cells four times as large, relaxed again in r²SCAN at the lower cutoff and with no new search, 55 formation energies moved by 0.13 eV, and 39 levels by 0.12 (root mean squares; both about 9% of that gap). Those of charged added O, of two holes and of two trapped electrons moved by up to 0.5. At the same structures, 16 r²SCAN levels differed in VASP by 0.04 eV, and 47 formation energies by 0.08 (root mean squares; 3 and 6% of that gap).", "lab_check": "No energy or level of this defect in an amorphous film was compared with a measurement, so those and their trends with composition are unchecked. In crystals, the enthalpies of making ZnF₂ and GaF₃ from their metals' oxides and F₂, with O₂ given off, were compared with measured ones, at 298 K and with r²SCAN's harmonic modes. HSE06's were 2.5% off (0.05 eV for each F; a root mean square), within our bar of 0.2 eV, r²SCAN's and DD-PBE0's 3%, and HISS's 6%. HSE06's gap of amorphous InGaZnO₄ is 21% under measured ones, and DD-PBE0's and HISS's are 8 to 9% over.", "cell": {"atoms": "In48 Ga12 Zn12 O102", "side_Å": 13.18, "film's_density_g/cm³": 6.37}, "site": "cell 3, site 166, an O that was chosen at random, apart from its cell's others", "cell's_gap_eV": {"r²SCAN": 1.34, "HSE06": 2.36, "DD-PBE0": 3.12, "HISS": 3.26, "HSE06, relaxed": 2.43}, "calculated_static_permittivity_in_the_correction": 14.0, "charges": [{"charge": "−1", "starting_structures": "54", "it_is": "a fluoride ion", "its_anions": [{"atom": "F", "its_metals_(and_how_many_O_each_has)": "In at 2.15 Å (5 O), In at 2.16 Å (5 O), Zn at 2.48 Å (4 O)", "Bader_charge_e": -0.81}], "from_the_chosen_site_Å": 6.97, "film's_change": {"furthest_move": "O by 1.79 Å", "move_over_0.5_Å": "2 O and 1 Zn", "bonds_broken": "4 In–O, 1 Ga–O and 1 Zn–O", "bonds_made": "1 In–O and 1 Zn–O"}, "atoms_within_3.5_Å_xyz": "F 0.00 0.00 0.00; In 0.86 -1.28 1.50; In -1.27 -1.06 -1.39; Zn 1.23 1.96 0.89; O -0.58 2.42 0.43; Ga -2.04 1.36 0.81; O -0.50 -2.65 0.03; O -2.75 -0.02 -0.29; O 2.43 -1.37 0.17; O 1.85 0.59 2.20; O -1.01 0.85 -2.65; O 0.23 -1.87 -2.63; O -1.95 0.65 2.51; O -0.74 -1.90 2.70; In -0.55 2.96 -1.58", "its_own_atoms'_wavenumbers_cm⁻¹": [377, 350, 150], "formation_energy_eV": {"r²SCAN": -3.12, "HSE06": -3.11, "DD-PBE0": -3.47, "HISS": -3.94, "HSE06, relaxed": -3.14}, "of_which_the_images'_correction_in_r²SCAN_eV": 0.1, "to_add_for_a_free_energy_eV": {"against": "1 bar of F₂", "100 °C": 0.32}}], "notes": ["At charge −1, this is the form into which it settled while its hops were searched, 0.03 eV under the first search's lowest in r²SCAN.", "At charge −1, the film doesn't go back once the defect is undone, but in r²SCAN stays 0.13 eV over where it began."], "note_on_the_runs": "A run of rough relaxations has up to four, with the time of all and the steps of the longest.", "run_times": ["rough r²SCAN relaxations of a search, in our DFT code, 17 runs (174 to 175 atoms): 97 to 1,788 s each on 4 vCPUs (AMD EPYC, Intel Xeon).", "relaxations with a learned potential, and not DFT (175 atoms): 6 s on one shared H100.", "r²SCAN relaxation and single point, in our DFT code, 4 runs (174 to 175 atoms): 209 to 637 s each on 8 vCPUs (AMD EPYC, Intel Xeon).", "single points in HSE06, DD-PBE0, HISS, with the search for lower states, in our DFT code, 2 runs (175 atoms): 44 to 62 s each on one H100.", "HSE06 relaxation and single point, in our DFT code, 2 runs (175 atoms): 24 to 28 s each on one H100.", "r²SCAN force constants by finite differences, in our DFT code, 3 runs (174 to 175 atoms): 231 to 990 s each on 8 vCPUs (AMD EPYC, Intel Xeon).", "the molecule F₂ in each method, with its modes, in our DFT code (2 atoms): 210 s on 8 vCPUs (Intel Xeon).", "rough r²SCAN relaxations of a search, in our DFT code (174 atoms): 46 s on 8 vCPUs (AMD EPYC).", "single points in HSE06, DD-PBE0, HISS, with the search for lower states, in our DFT code (174 atoms): 44 s on one H200.", "HSE06 relaxation and single point, in our DFT code (174 atoms): 23 s on one H200.", "single points in r²SCAN, HSE06, DD-PBE0, HISS, with the search for lower states, in our DFT code (174 atoms): 149 s on one H200.", "single points in HSE06, with the search for lower states, in our DFT code (174 atoms): 43 s on one H200."]}